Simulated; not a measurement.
{"formula": "Ca2InGa6", "space_group": "P-3m1", "property": "relaxed structure and formation energy", "method": {"name": "r²SCAN", "program": "dft", "known_error": "On alloys and other crystals with few anions or none in our tests, it missed measured formation enthalpies by 0.05 eV per atom and volumes by 1.5% on average. Its competing phases and elements may have used any of our builds. Put on one zero, their energies agreed within 0.13 meV per atom in nine of ten, but about one magnetic run in fifty ended in another state."}, "notes": ["A learned potential took the relaxation's first steps, and DFT finished it. No distortion of lower symmetry was looked for, except any that an order of spins or orbitals brings, so the crystal may be unstable against one.", "The hull is built from a list of measured and predicted phases of these elements, in the same method. Most of those were relaxed by a learned potential and then loosely by DFT, which in a few left the potential's cell as it was.", "The states at the Fermi level are averaged over about 0.1 eV.", "The formation energy is relative to fcc Ca, tetragonal In and α-Ga.", "Our list of phases has no other structure of this formula, so none was compared."], "structure": {"cell": {"a": 5.997, "c": 5.98}, "sites": [["Ca", "2d", "1/3", "2/3", 0.1391], ["In", "1a", 0, 0, 0], ["Ga", "6i", 0.1834, 0.8166, 0.6518]], "relaxed_in": "r²SCAN", "before_relaxation": {"source": "a calculated one from the Alexandria database", "space_group": "P-3m1", "cell": {"a": 6.057, "c": 6.07}, "sites": [["Ca", "2d", "1/3", "2/3", 0.1379], ["In", "1a", 0, 0, 0], ["Ga", "6i", 0.1837, 0.8163, 0.6531]]}}, "values": {"formation_energy_eV_per_atom": -0.383, "energy_above_hull_meV_per_atom": 67, "cohesive_energy_eV_per_atom": 3.01, "band_gap_eV": 0.0, "states_at_fermi_level_per_eV_per_atom": 0.33, "unenhanced_sommerfeld_coefficient_mJ_per_K2_per_mol_of_atoms": 0.78, "density_g_per_cm3": 5.47, "volume_Å3_per_atom": 20.7, "magnetic_order": "none", "dimensions_of_bonding": 3, "is_polar": false, "nearest_neighbours_Å": {"Ga–Ga": 2.63, "In–Ga": 2.82, "Ca–Ga": 3.25}, "neighbours": {"Ca": "12 Ga (6 at 3.25, 3 at 3.30 and 3 at 3.44 Å), 3 In at 3.56 Å and 3 Ca at 3.84 Å", "In": "6 Ga at 2.82 Å and 6 Ca at 3.56 Å [icosahedron]", "Ga": "6 Ga (2 at 2.63, 2 at 2.70 and 2 at 3.30 Å), 1 In at 2.82 Å and 4 Ca (2 at 3.25, 1 at 3.30 and 1 at 3.44 Å)"}, "lowest_mixture_of_other_formulas": [{"formula": "CaGa4", "space_group": "I4/mmm", "share_of_atoms": 0.833, "formation_energy_eV_per_atom": -0.422, "structure_is_from": "the Materials Project"}, {"formula": "CaIn2", "space_group": "P6_3/mmc", "share_of_atoms": 0.167, "formation_energy_eV_per_atom": -0.594, "structure_is_from": "the Materials Project"}], "energy_above_that_mixture_meV_per_atom": 67}, "notes_on_the_results": {"notes": ["No moments survive from a start with parallel spins."]}, "run_times": {"relaxation_and_ground_state": ["The learned potential PET-MAD, first guess at the structure, which DFT may not use (9 atoms): 10 s on 4 vCPUs (AMD EPYC).", "r²SCAN single point, 4 runs (9 atoms): from 8 s (180 k-points, light settings) to 16 s (576 k-points) on 4 vCPUs (AMD EPYC), summing to 49 s.", "r²SCAN relaxation (9 atoms, 180 k-points, 6 steps): 18 s on 4 vCPUs (AMD EPYC).", "r²SCAN relaxation (9 atoms, 576 k-points, 4 steps): 12 s on 16 vCPUs (AMD EPYC).", "r²SCAN single point with band energies (9 atoms, 336 k-points, bands at 177 k-points): 13 s on 16 vCPUs (AMD EPYC).", "Together these used 12 vCPU-minutes."]}}